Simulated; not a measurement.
{"formula": "C6H8N2O3", "space_group": "P-1", "property": "electric field gradients and quadrupole couplings", "method": {"name": "r²SCAN+rVV10", "program": "dft", "known_error": "In our tests on 74 crystals, 83 quadrupole couplings of various elements lay typically 10% from the measured ones, and within 25% four times in five, though small ones can be far off."}, "notes": ["The gradients are for atoms at rest. Vzz is the tensor's principal value of largest size. A coupling is the size of eQVzz/h, for the isotope's tabulated quadrupole moment Q (Stone, IAEA, INDC(NDS)-0833, 2021). A site's number counts its element's sites in the structure's order.", "Our tests had no ²H, and no ¹⁴N in a molecule. Where water or a CH₃, NH₃ or NH₄ group turns, a measured coupling is an average, and can be far smaller.", "The remaining notes are on the crystal's structure and ground state.", "In a crystal of molecules, the gap in r²SCAN+rVV10 was typically 35 to 45% narrower than by G₀W₀ in our tests."], "caution": "Some of these results are doubtful; see the notes after them.", "structure": {"cell": {"a": 5.942, "b": 7.65, "c": 8.323, "alpha": 114.27, "beta": 93.39, "gamma": 94.26}, "sites": [["C", "2i", 0.0422, 0.2592, 0.1443], ["C", "2i", 0.0669, 0.8208, 0.596], ["C", "2i", 0.0924, 0.8196, 0.7588], ["C", "2i", 0.3852, 0.4418, 0.154], ["C", "2i", 0.3942, 0.9651, 0.7154], ["C", "2i", 0.4173, 0.4452, 0.7125], ["H", "2i", 0.0778, 0.2385, 0.5014], ["H", "2i", 0.2885, 0.5331, 0.1103], ["H", "2i", 0.2943, 0.3868, 0.7752], ["H", "2i", 0.298, 0.9095, 0.1395], ["H", "2i", 0.3342, 0.9233, 0.3559], ["H", "2i", 0.3334, 0.5366, 0.6614], ["H", "2i", 0.4386, 0.3264, 0.0376], ["H", "2i", 0.4732, 0.3257, 0.6012], ["O", "2i", 0.0145, 0.7569, 0.0054], ["O", "2i", 0.2374, 0.3547, 0.2395], ["O", "2i", 0.306, 0.9146, 0.8379], ["N", "2i", 0.2557, 0.913, 0.5681], ["N", "2i", 0.4005, 0.9425, 0.2522]], "relaxed_in": "r²SCAN+rVV10", "starting_structure": "a measured one from the Crystallography Open Database"}, "values": {"sites": {"C1": {"Vzz_1e21_V_per_m2": -2.82, "asymmetry": 0.87}, "C2": {"Vzz_1e21_V_per_m2": 2.54, "asymmetry": 1.0}, "C3": {"Vzz_1e21_V_per_m2": 4.32, "asymmetry": 0.08}, "C4": {"Vzz_1e21_V_per_m2": 4.96, "asymmetry": 0.09}, "C5": {"Vzz_1e21_V_per_m2": -2.65, "asymmetry": 0.2}, "C6": {"Vzz_1e21_V_per_m2": 0.72, "asymmetry": 0.36}, "H1": {"Vzz_1e21_V_per_m2": 2.95, "asymmetry": 0.06, "isotope": "2H", "quadrupole_coupling_size_MHz": 0.204, "highest_NQR_line_MHz": 0.156}, "H2": {"Vzz_1e21_V_per_m2": 2.63, "asymmetry": 0.09, "isotope": "2H", "quadrupole_coupling_size_MHz": 0.182, "highest_NQR_line_MHz": 0.14}, "H3": {"Vzz_1e21_V_per_m2": 2.76, "asymmetry": 0.04, "isotope": "2H", "quadrupole_coupling_size_MHz": 0.19, "highest_NQR_line_MHz": 0.145}, "H4": {"Vzz_1e21_V_per_m2": 3.35, "asymmetry": 0.14, "isotope": "2H", "quadrupole_coupling_size_MHz": 0.231, "highest_NQR_line_MHz": 0.182}, "H5": {"Vzz_1e21_V_per_m2": 2.75, "asymmetry": 0.21, "isotope": "2H", "quadrupole_coupling_size_MHz": 0.19, "highest_NQR_line_MHz": 0.153}, "H6": {"Vzz_1e21_V_per_m2": 2.81, "asymmetry": 0.03, "isotope": "2H", "quadrupole_coupling_size_MHz": 0.194, "highest_NQR_line_MHz": 0.147}, "H7": {"Vzz_1e21_V_per_m2": 2.69, "asymmetry": 0.08, "isotope": "2H", "quadrupole_coupling_size_MHz": 0.186, "highest_NQR_line_MHz": 0.143}, "H8": {"Vzz_1e21_V_per_m2": 2.79, "asymmetry": 0.03, "isotope": "2H", "quadrupole_coupling_size_MHz": 0.193, "highest_NQR_line_MHz": 0.146}, "O1": {"Vzz_1e21_V_per_m2": -13.6, "asymmetry": 0.27, "isotope": "17O", "quadrupole_coupling_size_MHz": 8.41, "highest_NQR_line_MHz": 2.49}, "O2": {"Vzz_1e21_V_per_m2": 15.6, "asymmetry": 0.49, "isotope": "17O", "quadrupole_coupling_size_MHz": 9.65, "highest_NQR_line_MHz": 2.78}, "O3": {"Vzz_1e21_V_per_m2": 14.5, "asymmetry": 0.44, "isotope": "17O", "quadrupole_coupling_size_MHz": 8.96, "highest_NQR_line_MHz": 2.6}, "N1": {"Vzz_1e21_V_per_m2": -5.89, "asymmetry": 0.79, "Vzz_axis": "at 54° to its shortest bond (to C)", "isotope": "14N", "quadrupole_coupling_size_MHz": 2.91, "highest_NQR_line_MHz": 2.76}, "N2": {"Vzz_1e21_V_per_m2": -7.16, "asymmetry": 0.5, "Vzz_axis": "at 87° to the line to its nearest atom, an H", "isotope": "14N", "quadrupole_coupling_size_MHz": 3.54, "highest_NQR_line_MHz": 3.09}}}, "ground_state": {"method": "r²SCAN+rVV10", "program": "dft", "energy_above_hull_meV_per_atom": 221, "magnetic_order": "none"}, "notes_on_the_results": {"notes": ["By Löwdin's projections, N1's p orbital along the axis of Vzz holds 1.53 electrons, and the two across it 1.22 each on average; N2's p orbital along the axis of Vzz holds 1.64 electrons, and the two across it 1.30 each on average. These counts move charge from anions to cations, so they compare only between sites with like neighbours, and to about 0.03 electron. In our tests such counts followed large changes of a gradient, but not always those of about 10%.", "Where the asymmetry is near 1, Vzz's sign and axis say little.", "The remaining notes are on the crystal's structure and ground state.", "Its volume ends 6% smaller than in the measured structure from which it began. The calculation leaves out thermal and zero-point expansion."]}, "run_times": {"this_property": ["r²SCAN+rVV10 single point with electric field gradients (38 atoms, 140 k-points): 19 s on 16 vCPUs (AMD EPYC).", "r²SCAN+rVV10 single point (38 atoms, 140 k-points): 28 s on 16 vCPUs (AMD EPYC).", "Together these used 13 vCPU-minutes."]}}